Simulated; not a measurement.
{"formula": "SrBr2·H2O", "space_group": "Pnma", "property": "dielectric response", "method": {"name": "r²SCAN perturbation theory, at 0 K", "program": "dft"}, "notes": ["Harmonic stretches of bonds to H lie several per cent above the real ones.", "Any group that turns in the real crystal, and would add to the static permittivity, is held here in one orientation.", "The indices and the reflectance, at normal incidence, hold well below the gap and above the vibrations, and the polarisability is by Clausius and Mossotti's relation. A single permittivity is a mean over directions, and the single index and the reflectance follow from the mean electronic permittivity. The principal indices are listed lowest first, and the birefringence is their spread.", "Tensors have x along a and y in the plane of a and b, and a Born tensor is that of the atom at its site's listed position, with a row for each direction of the field. An element's sites are numbered in the structure's order.", "The listed frequencies are harmonic, at Γ and transverse, with each degenerate set given once. Stability away from Γ wasn't calculated.", "The remaining notes are on the crystal's structure and ground state.", "The gap in r²SCAN is typically 20 to 30% too narrow, by our tests."], "values": {"static_permittivity": 9.47, "electronic_permittivity": 3.1, "ionic_permittivity": 6.37, "refractive_index": 1.76, "principal_refractive_indices": [1.754, 1.758, 1.772], "birefringence": 0.018, "reflectance_below_the_gap": 0.076, "electronic_polarisability_Å3_per_formula_unit": 11.2, "static_permittivity_tensor": [[9.81, 0, 0], [0, 9.9, 0], [0, 0, 8.7]], "electronic_permittivity_tensor": [[3.08, 0, 0], [0, 3.14, 0], [0, 0, 3.09]], "born_charges_e": [{"site": "Sr", "mean": 2.49, "tensor": [[2.4, 0, 0.09], [0, 2.57, 0], [0.01, 0, 2.52]]}, {"site": "O", "mean": -1.19, "tensor": [[-1.06, 0, 0.11], [0, -1.25, 0], [0.03, 0, -1.26]]}, {"site": "H1", "mean": 0.57, "tensor": [[0.59, 0, -0.05], [0, 0.56, 0], [-0.02, 0, 0.57]]}, {"site": "H2", "mean": 0.55, "tensor": [[0.38, 0, -0.06], [0, 0.64, 0], [-0.04, 0, 0.62]]}, {"site": "Br1", "mean": -1.2, "tensor": [[-1.04, 0, 0.1], [0, -1.29, 0], [0.08, 0, -1.27]]}, {"site": "Br2", "mean": -1.22, "tensor": [[-1.26, 0, -0.01], [0, -1.23, 0], [-0.03, 0, -1.18]]}], "infrared_active_frequencies_cm-1": [39, 55, 69, 83, 84, 90, 97, 102, 119, 120, 122, 123, 163, 176, 212, 247, 250, 357, 384, 456, 552, 1605, 1619, 3630, 3630, 3688, 3689], "permittivity_that_each_adds": [0.73, 0.2, 0.13, 0.72, 0.0, 0.52, 0.06, 1.85, 0.7, 0.08, 0.04, 0.2, 0.44, 0.0, 0.02, 0.0, 0.01, 0.27, 0.0, 0.04, 0.35, 0.02, 0.0, 0.0, 0.0, 0.01, 0.0], "other_optical_frequencies_cm-1": [34, 42, 46, 59, 60, 66, 68, 75, 75, 76, 83, 88, 91, 98, 103, 106, 108, 110, 119, 124, 132, 171, 183, 213, 213, 214, 246, 252, 363, 404, 458, 463, 465, 552, 557, 557, 1600, 1603, 3628, 3632, 3685, 3685], "highest_polar_longitudinal_frequency_cm-1": 3698}, "structure": {"cell": {"a": 11.464, "b": 4.31, "c": 9.227}, "sites": [["Sr", "4c", 0.19, 0.25, 0.1141], ["O", "4c", 0.1745, 0.25, 0.6127], ["H", "4c", 0.1188, 0.25, 0.6922], ["H", "4c", 0.126, 0.25, 0.5264], ["Br", "4c", 0.3847, 0.25, 0.848], ["Br", "4c", 0.3985, 0.25, 0.3848]], "relaxed_in": "r²SCAN", "starting_structure": "a calculated one from the Materials Project"}, "ground_state": {"method": "r²SCAN", "program": "dft", "energy_above_hull_meV_per_atom": 0, "magnetic_order": "none"}, "notes_on_the_results": {"notes": ["Of the 6.37 that the ions add to the mean permittivity, 1.85 comes from the vibration at 102 cm⁻¹ (kinetic energy 54% Sr and 40% Br), 0.73 from that at 39 cm⁻¹ (52% Br and 40% Sr) and 0.72 from that at 83 cm⁻¹ (74% Br and 23% Sr). The polar vibrations' mean frequency, weighted by what each adds and taken over inverse squares, is 79 cm⁻¹.", "The lowest optical vibration's kinetic energy is 49% Br and 42% Sr, and the highest one's 93% H.", "The structure's symmetry forbids piezoelectricity."], "on_the_method": {"known_error": "In our tests against measurements, in r²SCAN, electronic permittivities of main-group and closed-shell compounds were typically 4% too high (65 crystals), and static ones under 20 were 4% off (85, mostly measured at room temperature), but no tested crystal was molecular or hydrogen-bonded."}}, "run_times": {"this_property": ["r²SCAN DFPT Γ-point phonons, permittivity and Born charges with their ground state (24 atoms, 24 k-points, further k-points of its own for the field's response): 41 s on 16 vCPUs (AMD EPYC)."]}}